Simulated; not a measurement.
{"formula": "Ca2La3Sb3", "space_group": "P6_3/mcm", "property": "magnetic ground state among collinear orders", "method": {"name": "r²SCAN+rVV10", "program": "dft", "known_error": "On metals with no moment on V to Ni or in an f shell in our tests, it told rightly whether a magnet has a net moment or is an antiferromagnet in 4 of 7, gave moments to 7 of 18 that have no magnetic order, and made weak magnets' moments several times too large. Its competing phases and elements may have used any of our builds. Put on one zero, their energies agreed within 0.13 meV per atom in nine of ten, but about one magnetic run in fifty ended in another state."}, "notes": ["The moments are spins alone, and a site's is that within a sphere whose radius is about 0.4 of its atom's shortest bond.", "The values with spin–orbit coupling rest on a further run, with no atom moved and the spins started along c. All the others leave it out.", "The polarisation is averaged over about 0.1 eV.", "r²SCAN+rVV10 can give a metal moments that are too large, or that the real one lacks, and can choose the wrong order."], "caution": "Some of these results are doubtful; see the notes after them.", "values": {"magnetic_order": "ferromagnetic", "kind_of_order_is_decided_in_this_method": true, "net_moment_μB_per_formula_unit": 1.65, "magnetisation_T": 0.076, "site_moments_μB": {"Ca": 0.13, "La": 0.17, "Sb": -0.03}, "spin_polarisation_at_fermi_level_percent": 40, "with_spin_orbit": {"sizes_of_spin_moments_μB": {"La": 0.17}, "net_spin_moment_μB_per_formula_unit": 1.67}, "without_it_on_the_same_k_points": {"sizes_of_spin_moments_μB": {"La": 0.17}, "net_spin_moment_μB_per_formula_unit": 1.67}, "list_of_orders": [{"order": "parallel spins", "energy_meV_per_magnetic_atom": 0}, {"order": "spins opposed in all of the La–La pairs at 4.04 Å (0.2 μB on only 2/3 of the La)", "energy_meV_per_magnetic_atom": 14.6}, {"order": "no moments", "energy_meV_per_magnetic_atom": 26}]}, "structure": {"cell": {"a": 9.337, "c": 6.698}, "sites": [["Ca", "4d", "1/3", "2/3", 0], ["La", "6g", 0.2498, 0, 0.25], ["Sb", "6g", 0.6083, 0, 0.25]], "relaxed_in": "r²SCAN+rVV10", "starting_structure": "a calculated one from the Alexandria database"}, "ground_state": {"method": "r²SCAN+rVV10", "program": "dft", "energy_above_hull_meV_per_atom": 58}, "notes_on_the_results": {"notes": ["By their coarse meshes of k-points, the list's energies can be several meV off.", "This is the lowest state found from nine collinear starts. The list's distances and energies, per La, are from rougher runs with fewer k-points, on the structure relaxed from parallel spins. With the full k-points, and relaxed only where that promised a gain, the best other state lies 15.5 meV per La higher."]}}